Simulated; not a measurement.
{"formula": "Nd3NbO7", "space_group": "Cmcm", "property": "relaxed structure and formation energy", "method": {"name": "r²SCAN", "program": "our DFT code", "known_error": "On compounds of trivalent lanthanides with 4f in the core in our tests, it missed measured volumes by 1.5% and five formation enthalpies by 0.1 eV per atom on average. Its competing phases and elements may have used one too. Put on one zero, their energies agreed within 0.13 meV per atom in nine of ten, but about one magnetic run in fifty ended in another state."}, "notes": ["A learned potential took the relaxation's first steps, and DFT finished it. No distortion of lower symmetry was looked for, except any that an order of spins or orbitals brings, so the crystal may be unstable against one.", "The hull is built from a list of measured and predicted phases of these elements, in the same method. Most of those were relaxed by a learned potential and then loosely by DFT, which in a few left the potential's cell as it was.", "A label such as Nd1 counts that element's sites, in the structure's order.", "The formation energy is relative to double hcp Nd, bcc Nb and O₂ molecules.", "A real form can lie above another if it is made at high pressure or temperature. DFT can also misrank two forms, as r²SCAN puts rutile above anatase, and hcp Co above bcc.", "Nd is calculated as trivalent, with its 4f electrons held in the core, so their moment and levels are left out. Its PAW file is pslibrary's, regenerated with an added f projector that was set by agreement with VASP.", "Holding 4f in the core leaves false steps in formation energy from one lanthanide to the next. In our tests against measurement, and relative to La₂O₃, the sesquioxides in plain r²SCAN are bound too weakly by 0.4 eV for each Pr, 0.25 for Nd and 0.1 for Sm, and too strongly by up to 0.1 for Tb to Er and 0.2 for Tm. Gd's and Lu's, with 4f in the valence, are 0.15 and 0.2 too weak on that scale. The steps are smaller in alloys. The energy above the hull mostly cancels these steps. A frozen 4f shell overstates the lanthanides' contraction. In our r²SCAN tests against measured cells, insulators' volumes were typically 2% too large with Pr or Nd and 1 to 2% too small with Dy to Tm, against 0.5% too large with Y, La or Lu.", "The gap in r²SCAN is usually too narrow, but the 4f levels that are left out, above all Pr's and Tb's, can really lie inside a wide gap, and make the real one narrower still."], "structure": {"cell": {"a": 10.975, "b": 7.483, "c": 7.674}, "sites": [["Nd", "4a", 0, 0, 0], ["Nd", "8g", 0.2251, 0.2988, 0.25], ["Nb", "4b", 0, 0.5, 0], ["O", "4c", 0, 0.4283, 0.25], ["O", "8g", 0.1309, 0.0242, 0.25], ["O", "16h", 0.1261, 0.3132, 0.536]], "relaxed_in": "r²SCAN", "before_relaxation": {"source": "a calculated one from the Materials Project", "space_group": "Cmcm", "cell": {"a": 10.982, "b": 7.496, "c": 7.703}, "sites": [["Nd", "4a", 0, 0, 0], ["Nd", "8g", 0.2257, 0.297, 0.25], ["Nb", "4b", 0, 0.5, 0], ["O", "4c", 0, 0.4262, 0.25], ["O", "8g", 0.131, 0.0234, 0.25], ["O", "16h", 0.1269, 0.311, 0.5357]]}}, "values": {"formation_energy_eV_per_atom": -3.509, "energy_above_hull_meV_per_atom": 10, "band_gap_eV": 3.28, "gap_is_direct": false, "least_direct_gap_eV": 3.32, "density_g_per_cm3": 6.72, "volume_Å3_per_atom": 14.32, "magnetic_order_without_4f_moments": "none", "dimensions_of_bonding": 3, "is_polar": false, "nearest_neighbours_Å": {"Nb–O": 1.99, "Nd–O": 2.3}, "neighbours": {"Nd1": "8 O (4 at 2.40 and 4 at 2.74 Å) [NdO₈ cube]", "Nd2": "7 O at 2.30 to 2.65 Å [distorted NdO₇ pentagonal bipyramid; 2 more O at 3.51 Å]", "Nb": "6 O at 1.99 Å [NbO₆ octahedron, angles 87 to 93°]", "O1": "2 Nb at 1.99 Å (149° apart) and 2 Nd at 2.65 Å", "O2": "4 Nd (1 at 2.30, 1 at 2.31 and 2 at 2.40 Å)", "O3": "1 Nb at 1.99 Å and 3 Nd (1 at 2.45, 1 at 2.46 and 1 at 2.74 Å)"}, "shortest_distances_of_other_pairs_Å": {"Nd–Nb": 3.47, "Nd–Nd": 3.78, "Nb–Nb": 3.84}, "lowest_mixture_of_other_formulas": [{"formula": "NdNbO4", "space_group": "C2/c", "share_of_atoms": 0.545, "formation_energy_eV_per_atom": -3.402, "structure_is_from": "the Materials Project"}, {"formula": "Nd2O3", "space_group": "Ia-3", "share_of_atoms": 0.455, "formation_energy_eV_per_atom": -3.616, "structure_is_from": "the Materials Project"}], "energy_above_that_mixture_meV_per_atom": -10}, "measured": ["Measured: volume 14.20 Å³/atom (diffraction)."], "notes_on_the_results": {"notes": ["Through its 8 O, Nd1 shares edges with 10 Nd and 2 Nb. Through its 7 O, Nd2 shares edges with 6 Nd and 2 Nb, and corners with 3 Nd and 2 Nb. Through its 6 O, Nb shares edges with 6 Nd, and corners with 4 Nd and 2 Nb (Nb–O–Nb 149°).", "The crystal lies 10 meV per atom above another structure of this formula, one from the Materials Project in space group Pnma. That structure has a formation energy of −3.518 eV per atom and 14.5 Å³ per atom, and is listed with 44 atoms in its primitive cell. On its own mesh of k-points, that structure's gap is 3.5 eV in r²SCAN. The Materials Project or the COD lists a sample in that space group.", "The relaxed crystal is itself among the listed phases, one from the Materials Project, and the Materials Project or the COD lists a sample in its space group.", "No moments survive from a start with parallel spins.", "The band gap is indirect, from the zone-boundary point k = (1, 0, 0) to the zone-boundary point k = (0.5, 0.5, 0). The least direct gap lies at the zone-boundary point k = (1, 0, 0). Here k is in the reciprocal axes of the conventional cell."]}, "run_times": {"relaxation_and_ground_state": ["The learned potential PET-OMat, first guess at the structure, which DFT may not use (22 atoms): 9 s on 4 vCPUs (Intel Xeon).", "Our DFT code, r²SCAN single point, 2 runs (22 atoms): 23 s (36 k-points, spin-polarised) and 26 s (128 k-points) on 4 vCPUs (AMD EPYC).", "Our DFT code, r²SCAN relaxation (22 atoms, 36 k-points, 6 steps): 13 s on 16 vCPUs (AMD EPYC).", "Our DFT code, r²SCAN single point with band energies (22 atoms, 36 k-points, bands at 57 k-points): 11 s on 16 vCPUs (AMD EPYC).", "Our DFT code, r²SCAN single point with band energies (22 atoms, 36 k-points, bands at 23 k-points): 21 s on 4 vCPUs (AMD EPYC).", "Together these used 12 vCPU-minutes."]}}